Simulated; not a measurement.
{"material": "amorphous SiO₂/largely crystalline HfO₂ with an oxide layer of 50% Pa and 50% Ta, at 3.6×10¹⁴ cations/cm²", "family": "thinner and thicker dipole layers between amorphous silica and largely crystalline hafnia", "design": {"dopant": "Ta", "codopant": "Pa", "share": 50, "cations": 4}, "added_cations_1e14_per_cm2": {"Pa": 1.81, "Ta": 1.81}, "method": "Learned potentials made this structure. NEP89 quenched the two films, and PET-MAD relaxed them, and then, with every mass set to 25 u, melted the middle of the stack at 5000 K, held it at 3200 K for 4.5 ps, cooled it to 1400 K in 9 ps and then to 100 K, and relaxed it. r²SCAN at 500 eV (PAW, Γ point, dipole correction) then relaxed it for up to 12 steps, towards 0.12 eV/Å. Atoms tagged 0 stayed where the potentials put them, and those tagged 2 moved as one body. The undoped stacks' and crystalline oxides' values were calculated beforehand in the DFT code, with the same PAW files. A threshold shift is the vacuum step of a blank, which is the same stack with a layer of HfO₂, less this stack's. The blank's layer has as many cations as this one. What HSE06 adds to the blank is taken from a blank with eight. No cell was tested for whether bonds still join the silica to the hafnia.", "check_against_measurements": "At this dose the method failed its check. With La, Al and Y, mean shifts from the blank were 0.165 V off, where predicting no shift gives 0.166, though the three came out in the measured order. From the stack with no layer, which wasn't the check's zero, they were 0.05 V off. The measured values were interpolated or scaled from other doses, and the other elements and quantities are unchecked at this one. No measured shift was compared for Pa. Measured with Ta alone, in other stacks: about +0.1 V from a cap of unknown dose (Sato et al., VLSI Symposium 2008).", "limits": "There is no silicon channel, gate metal or fixed charge, and the layer was put at the interface by hand. The potentials have no explicit long-range electrostatics. PET-MAD's energies favour large dipoles more than r²SCAN's do, so it probably exaggerates differences between layers. The slab's free faces can set its gap. The melt's height is fixed by an assumed volume for each oxide, which the added thickness mostly repeats.", "note": "This is one small glass. Its step scatters from glass to glass by 0.6 to 1.2 V, depending on the layer, so only the mean of many is a prediction. A state's shares are as the DFT code divides it among the atoms, and another division would give other shares.", "zero_of_the_shifts": "The blank only adds HfO₂ to HfO₂, which should shift nothing, yet its vacuum step lies 0.21 ± 0.05 V from that of the stack with no layer, for an unknown cause. So the zero of these shifts is unsure by about that much, and those from the blank were mostly more negative than the measured ones.", "threshold_shift_of_all_cells_V": {"mean": -0.216, "standard_error": 0.064, "cells": 125, "mean_from_the_stack_with_no_layer": -0.003}, "r2SCAN": {"vacuum_step_hafnia_less_silica_eV": -0.835, "slab_gap_eV": 2.656, "highest_filled_state_shares": {"Si": 0.0, "O": 0.96, "Hf": 0.04, "Ta": 0.0, "Pa": 0.0}, "lowest_empty_state_shares": {"Si": 0.0, "O": 0.14, "Hf": 0.01, "Ta": 0.0, "Pa": 0.85}, "threshold_shift_V": -0.096, "largest_force_left_eV_per_angstrom": 0.096, "dopants": {"Pa": {"effective_coordination_number": 5.57, "oxygen_bond_angstrom": 2.188, "share_of_its_oxygens_on_Si": 0.17, "share_of_its_oxygens_on_Hf": 0.67}, "Ta": {"effective_coordination_number": 4.84, "oxygen_bond_angstrom": 1.927, "share_of_its_oxygens_on_Si": 0.33, "share_of_its_oxygens_on_Hf": 0.33}}, "Si_O_Si_bridges": 42, "oxygens_on_one_Si": 12, "O_O_bonds": 0}, "structure_from_the_learned_potentials": {"cell_angstrom": [10.5, 10.5, 28.0], "elements": "Si O Si O O Si Si O Si O O O O Si O Si O O O O Si O Si O O Si Si Si O O O O Si O O Si O O O Si O O O Si O Si O O O O O O O Si Si O O O O O O O Si Si Si O Si O O Si O O O Hf O O O Hf Hf O Hf O O O O O O O O O O Hf O O O Hf O O O Hf O O O O O Hf O O O Hf O Hf O Hf Hf O Hf O O O O O Hf Hf O Hf Hf O O O Hf O Hf Hf O O Hf O O O Hf O Hf Hf O O Ta O O Pa O O O O Pa O O Ta", "tags": "00001100011011111111101000011110101011010100110101001100111000000000110012211121221212212221111111212211222122122122121112221111221221122122211111111111111111", "positions_angstrom": [[4.75, 7.036, 8.549], [2.42, 5.132, 5.803], [0.911, 1.338, 6.068], [9.968, 1.146, 5.299], [1.186, 1.615, 11.756], [7.149, 5.514, 9.141], [4.015, 5.354, 6.181], [6.361, 6.863, 8.759], [9.177, 10.267, 5.732], [0.038, 8.081, 10.105], [4.265, 8.422, 13.551], [8.077, 5.046, 7.902], [0.956, 0.432, 14.464], [6.095, 1.835, 11.238], [5.979, 4.521, 9.668], [10.493, 7.816, 11.73], [1.123, 3.922, 14.318], [0.466, 9.041, 12.736], [4.498, 0.194, 9.138], [2.184, 8.925, 8.931], [1.79, 4.66, 9.313], [4.184, 5.686, 7.79], [3.57, 9.402, 9.692], [8.884, 2.545, 8.014], [4.571, 6.675, 5.393], [6.017, 2.934, 6.156], [1.333, 4.062, 6.397], [5.111, 0.854, 13.702], [3.057, 9.8, 11.166], [6.388, 7.153, 11.858], [6.786, 1.331, 9.836], [9.097, 10.41, 7.372], [8.316, 3.544, 12.694], [2.568, 8.235, 5.412], [8.951, 7.551, 12.173], [8.727, 3.839, 7.041], [0.773, 3.733, 10.155], [4.727, 2.636, 10.864], [7.56, 3.459, 5.951], [7.821, 6.466, 11.763], [10.188, 4.301, 6.404], [4.781, 5.096, 11.958], [1.618, 2.688, 5.562], [0.97, 7.788, 8.765], [3.236, 4.638, 10.006], [0.134, 2.403, 10.834], [4.386, 8.223, 7.489], [9.558, 3.118, 11.792], [6.209, 0.022, 7.408], [9.941, 1.23, 9.87], [0.701, 8.116, 7.23], [10.209, 9.089, 5.212], [1.34, 6.206, 8.984], [5.507, 3.17, 15.54], [6.171, 10.5, 5.778], [0.667, 1.459, 7.668], [8.198, 5.846, 10.322], [4.085, 3.786, 15.943], [4.258, 7.849, 9.883], [5.818, 1.536, 5.317], [7.659, 10.104, 5.202], [1.819, 3.884, 7.918], [4.148, 8.184, 5.866], [5.887, 1.155, 8.518], [1.2, 8.951, 5.926], [4.926, 4.071, 5.764], [9.696, 1.158, 8.258], [5.078, 9.391, 5.277], [7.944, 5.164, 12.797], [4.672, 4.241, 10.628], [1.77, 10.483, 5.938], [5.759, 2.565, 7.727], [3.179, 5.932, 13.818], [4.281, 2.527, 22.374], [0.281, 9.531, 20.785], [5.495, 2.377, 14.151], [8.751, 8.059, 15.576], [10.371, 9.195, 14.989], [6.947, 7.777, 21.271], [8.955, 9.947, 17.997], [4.284, 6.026, 22.373], [3.138, 0.778, 22.796], [0.852, 9.17, 16.767], [5.58, 7.775, 22.743], [1.206, 5.722, 17.064], [0.283, 6.029, 20.785], [5.532, 9.53, 20.787], [8.757, 6.034, 17.325], [0.328, 4.277, 22.74], [8.057, 2.527, 20.982], [8.06, 6.027, 20.98], [2.749, 4.175, 17.386], [1.669, 7.889, 18.958], [3.833, 8.465, 16.494], [3.706, 6.016, 17.873], [2.197, 7.531, 17.004], [9.402, 4.139, 19.008], [6.931, 1.041, 18.954], [8.388, 4.277, 22.793], [10.357, 5.794, 18.682], [5.529, 2.528, 20.787], [3.14, 7.778, 22.795], [8.705, 3.11, 14.207], [9.599, 7.713, 18.952], [0.278, 2.526, 20.782], [9.533, 2.526, 22.37], [3.137, 4.278, 22.798], [9.079, 0.302, 15.347], [5.579, 4.276, 22.743], [9.536, 9.526, 22.374], [3.515, 0.781, 13.64], [9.532, 6.026, 22.37], [0.331, 0.778, 22.742], [5.569, 6.157, 18.568], [1.696, 4.277, 21.269], [2.81, 9.528, 20.983], [7.712, 0.696, 16.98], [5.532, 6.027, 20.786], [3.787, 2.897, 18.471], [6.707, 9.454, 16.878], [1.47, 4.223, 19.133], [8.39, 0.779, 22.798], [4.283, 9.527, 22.372], [6.946, 0.777, 21.272], [6.729, 7.674, 19.195], [0.262, 9.457, 18.715], [8.021, 8.059, 17.69], [9.284, 2.143, 17.114], [2.807, 2.528, 20.984], [2.81, 6.026, 20.983], [5.666, 2.578, 18.699], [5.58, 0.779, 22.744], [1.696, 0.776, 21.268], [2.029, 0.085, 12.613], [6.65, 4.313, 15.562], [8.058, 9.528, 20.989], [1.698, 7.777, 21.269], [1.038, 0.789, 19.096], [8.389, 7.774, 22.797], [0.33, 7.778, 22.741], [6.945, 4.277, 21.269], [6.434, 4.39, 18.968], [5.456, 8.549, 15.486], [0.131, 2.63, 18.651], [1.299, 7.466, 15.0], [9.89, 5.752, 14.56], [1.3, 5.822, 13.945], [7.069, 2.874, 11.967], [5.81, 10.358, 14.734], [10.464, 2.236, 15.18], [0.846, 6.477, 12.203], [6.019, 6.773, 14.426], [5.773, 0.62, 12.222], [6.097, 2.121, 16.706], [8.035, 5.86, 15.328], [1.258, 2.79, 16.888], [6.368, 6.897, 16.838], [4.822, 6.762, 13.008]]}, "structure_after_r2SCAN": {"cell_angstrom": [10.5, 10.5, 28.0], "elements": "Si O Si O O Si Si O Si O O O O Si O Si O O O O Si O Si O O Si Si Si O O O O Si O O Si O O O Si O O O Si O Si O O O O O O O Si Si O O O O O O O Si Si Si O Si O O Si O O O Hf O O O Hf Hf O Hf O O O O O O O O O O Hf O O O Hf O O O Hf O O O O O Hf O O O Hf O Hf O Hf Hf O Hf O O O O O Hf Hf O Hf Hf O O O Hf O Hf Hf O O Hf O O O Hf O Hf Hf O O Ta O O Pa O O O O Pa O O Ta", "tags": "00001100011011111111101000011110101011010100110101001100111000000000110012211121221212212221111111212211222122122122121112221111221221122122211111111111111111", "positions_angstrom": [[4.75, 7.036, 8.549], [2.42, 5.132, 5.803], [0.911, 1.338, 6.068], [9.968, 1.146, 5.299], [1.221, 1.612, 11.729], [7.145, 5.51, 9.141], [4.015, 5.354, 6.181], [6.361, 6.863, 8.759], [9.177, 10.267, 5.732], [0.068, 8.07, 10.129], [4.318, 8.396, 13.563], [8.077, 5.046, 7.902], [0.999, 0.443, 14.456], [6.127, 1.845, 11.244], [5.97, 4.526, 9.672], [10.553, 7.79, 11.749], [1.164, 3.919, 14.369], [0.501, 9.033, 12.74], [4.494, 0.201, 9.134], [2.185, 8.926, 8.923], [1.791, 4.662, 9.311], [4.184, 5.686, 7.79], [3.573, 9.404, 9.686], [8.884, 2.545, 8.014], [4.571, 6.675, 5.393], [6.017, 2.934, 6.156], [1.333, 4.062, 6.397], [5.154, 0.856, 13.71], [3.062, 9.794, 11.162], [6.437, 7.134, 11.888], [6.792, 1.337, 9.832], [9.097, 10.41, 7.372], [8.363, 3.525, 12.722], [2.568, 8.235, 5.412], [9.014, 7.493, 12.181], [8.727, 3.839, 7.041], [0.76, 3.737, 10.139], [4.753, 2.642, 10.89], [7.56, 3.459, 5.951], [7.861, 6.435, 11.771], [10.188, 4.301, 6.404], [4.783, 5.101, 11.972], [1.618, 2.688, 5.562], [0.97, 7.788, 8.765], [3.234, 4.626, 10.011], [0.151, 2.399, 10.824], [4.386, 8.223, 7.489], [9.596, 3.108, 11.808], [6.209, 0.022, 7.408], [9.938, 1.233, 9.872], [0.701, 8.116, 7.23], [10.209, 9.089, 5.212], [1.348, 6.206, 8.974], [5.6, 3.18, 15.569], [6.171, 10.5, 5.778], [0.667, 1.459, 7.668], [8.202, 5.817, 10.323], [4.198, 3.829, 15.995], [4.254, 7.846, 9.88], [5.818, 1.536, 5.317], [7.659, 10.104, 5.202], [1.819, 3.884, 7.918], [4.148, 8.184, 5.866], [5.887, 1.155, 8.518], [1.2, 8.951, 5.926], [4.926, 4.071, 5.764], [9.696, 1.158, 8.258], [5.078, 9.391, 5.277], [7.994, 5.146, 12.821], [4.67, 4.242, 10.642], [1.77, 10.483, 5.938], [5.759, 2.565, 7.727], [3.255, 5.905, 13.928], [4.343, 2.563, 22.409], [0.343, 9.567, 20.821], [5.525, 2.376, 14.187], [8.791, 8.087, 15.58], [10.433, 9.196, 15.012], [7.009, 7.813, 21.306], [9.029, 9.974, 18.066], [4.346, 6.062, 22.408], [3.2, 0.814, 22.831], [0.907, 9.178, 16.788], [5.642, 7.812, 22.778], [1.3, 5.75, 17.069], [0.345, 6.065, 20.82], [5.593, 9.566, 20.822], [8.874, 6.08, 17.305], [0.39, 4.313, 22.775], [8.119, 2.563, 21.017], [8.121, 6.064, 21.015], [2.831, 4.201, 17.413], [1.748, 7.916, 18.972], [3.926, 8.481, 16.509], [3.784, 6.046, 17.896], [2.281, 7.559, 17.023], [9.488, 4.188, 19.027], [7.001, 1.078, 18.998], [8.449, 4.314, 22.828], [10.446, 5.835, 18.709], [5.59, 2.565, 20.822], [3.201, 7.814, 22.83], [8.79, 3.1, 14.229], [9.678, 7.74, 18.996], [0.34, 2.562, 20.818], [9.595, 2.562, 22.405], [3.199, 4.314, 22.833], [9.195, 0.334, 15.433], [5.641, 4.312, 22.778], [9.598, 9.563, 22.409], [3.561, 0.769, 13.619], [9.594, 6.062, 22.406], [0.393, 0.815, 22.778], [5.639, 6.187, 18.607], [1.758, 4.314, 21.305], [2.871, 9.564, 21.018], [7.79, 0.723, 17.073], [5.594, 6.063, 20.821], [3.831, 2.904, 18.499], [6.788, 9.488, 16.908], [1.549, 4.265, 19.156], [8.452, 0.816, 22.833], [4.345, 9.564, 22.407], [7.008, 0.814, 21.307], [6.811, 7.695, 19.222], [0.343, 9.483, 18.754], [8.108, 8.083, 17.735], [9.377, 2.177, 17.154], [2.868, 2.564, 21.02], [2.872, 6.063, 21.018], [5.705, 2.603, 18.743], [5.641, 0.815, 22.78], [1.758, 0.813, 21.303], [2.051, 0.092, 12.61], [6.744, 4.324, 15.531], [8.12, 9.564, 21.025], [1.76, 7.814, 21.304], [1.104, 0.821, 19.124], [8.451, 7.811, 22.832], [0.392, 7.815, 22.777], [7.007, 4.314, 21.304], [6.471, 4.416, 18.978], [5.555, 8.565, 15.525], [0.218, 2.67, 18.697], [1.366, 7.488, 15.014], [9.956, 5.799, 14.533], [1.364, 5.822, 13.983], [7.11, 2.866, 11.991], [5.854, 10.357, 14.738], [10.534, 2.224, 15.238], [0.954, 6.484, 12.223], [6.115, 6.784, 14.462], [5.821, 0.628, 12.232], [6.189, 2.156, 16.747], [8.111, 5.889, 15.342], [1.322, 2.83, 16.909], [6.476, 6.908, 16.867], [4.883, 6.74, 13.063]]}, "run_times": ["melt and quench of 2 cells with the learned potential PET-MAD, 64 runs (158 atoms): 1,996 to 6,061 s each on 4 vCPUs (AMD EPYC, Intel Xeon).", "r²SCAN relaxation, 128 runs (158 atoms): 222 to 3,724 s each on 16 vCPUs (AMD EPYC, Intel Xeon).", "HSE06 single point, 4 runs (158 atoms): 370 to 707 s each on 16 vCPUs (AMD EPYC, Intel Xeon)."]}